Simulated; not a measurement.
{"title": "Selective deposition: binding and first reactions of SiHCl₃ [trichlorosilane] on Ge(100)-(2×1), with one H on each dimer atom", "notation": "A star marks what is bound to the surface.", "series": [{"series": "Selective deposition: SiHCl₃ [trichlorosilane] on each surface", "what_changes": "the surface"}, {"series": "Selective deposition: each precursor on Ge(100)-(2×1), with one H on each dimer atom", "what_changes": "the precursor"}], "method": {"slab": "The slab was cut from the bulk crystal, with 7 atomic layers and an H-capped back. The lowest 2 layers and their H are held. For this record DFT relaxed all but the 32 held atoms of the slab's 80 (Ge₅₆H₂₄), in a periodic cell of 11.31 by 11.31 Å at 90° (1.28 nm²) that is 27.5 Å high.", "dft": "Plane-wave PAW DFT, with a cutoff of 510 eV (around which the plane waves fade out), a 2×2 mesh of k-points shifted from Γ by 0.5 and 0.5 of a step, Gaussian smearing of 0.01 eV and a dipole correction. Each gas is one molecule in a box, at the same cutoff. Structures were converged on r²SCAN+rVV10's own forces, to 0.03 eV/Å unless a doubt says otherwise, by our optimiser, in which a learned potential only chooses the next point. Each energy is then a single point with a search for lower electronic states, magnetic ones included. The values in HSE06-D3(BJ), optB88-vdW, rev-vdW-DF2 and ωB97M-V are such single points on r²SCAN+rVV10's structures, and not those methods' own minima or saddles. ωB97M-V was run only where r²SCAN+rVV10 gives the slab a gap of over 1.2 eV in all the states concerned.", "search_for_poses": "Poses of the whole molecule were proposed by the learned potential PET-MAD-S 1.6.0 and another learned potential, from 208 starts and by brief heating. DFT relaxed 6 of the lowest. The bound state is the lowest that stayed whole, of those and of the reactions' own starts, and a lower one may exist.", "search_for_reactions": "The sorts of reaction were chosen by rule, from the molecule's groups and the face's sites. Each was searched with the potential PET-MAD (PET-MAD-S 1.6, learned from r²SCAN without spin), with D3(BJ) added, from many docked starts at a few sites of each kind and from the lowest poses, by climbing from half-made bonds and by driving them. A second search with a learned potential proposed further paths. DFT followed the likeliest paths of the likeliest sorts, going by their tops and by how firmly their products are held. A product is its own path's, and a lower one may lie at another site. A saddle has a negative curvature in DFT, and was followed down on both sides. No barrier was searched for between the gas, the bound state and a path's own start. A lower path, or another reaction altogether, may exist.", "warnings": "The optimiser's points go through the program's interface for dynamics, which can warn of a trajectory's energy whenever the search jumps to an unrelated structure. A real change of electronic state at a given structure shows against its single point, and is then listed as a doubt.", "states": "All of these are r²SCAN+rVV10's, unless a key names another method. An atom's number is its place in the cell, and a bonded neighbour is any atom within about 1.3 times the sum of the covalent radii, which at a saddle can be a mere contact. Energies count from the surface before the step, with any arriving gas far away. An imaginary wavenumber is from DFT's curvature along a direction that the optimiser's model gave, so its size is a lower limit. Bader's charges are left out where their basins were doubtful, and on a slab with covalent bonds between like atoms, where their signs can mislead. Löwdin's are on another scale, and are too positive by the electrons that their orbitals miss, as their mean shows. A slab's gap and edges are those of the whole thin slab at its k-points, surface states and underside included, so they aren't the material's own. Those points omit Γ, so they can overstate even the slab's gap, and serve only to compare states. Where a molecule has no bound empty level, its LUMO is a state of its box. The dipole is the whole cell's, and is positive where its positive end is on top. Lists of vibrations hold the other atoms still, and so can give a smaller imaginary one. Positions are those of the molecule and the atoms that hold it, with the vacuum along +z."}, "known_errors": ["This method's transition states missed our check against measurements: r²SCAN+rVV10 put 18 of 19, mostly of small molecules on silicon and metals, lower against the gas than experiments do, and was off by 0.38 eV on average (76% of their mean size, or 3.7 decades in a rate at 250 °C), and rev-vdW-DF2 by 0.30 eV (59%). A second check judged r²SCAN+rVV10's mean errors by pass marks that we fixed beforehand. Its measurements are mostly of small molecules, and its desorptions mostly of weakly bound ones, near 200 K. The 55 free-energy barriers to desorption from metals were 22% off, mostly too high, which passes, but is no better than guessing one value for all (rev-vdW-DF2 was 30% off, mostly too low, and misses). Without Au and Ag r²SCAN+rVV10's error is 32%, which would miss. The 31 on bare oxides and graphite were 18% off, which passes (rev-vdW-DF2 was 29% off, and misses). The 20 prefactors of desorption were 1.5 decades off, mostly too high, which only just passes, but is no better than guessing one value for all. The 16 free-energy barriers to a first reaction on metals were 26% off, mostly too low, which misses (rev-vdW-DF2 was 26% off, mostly too low, and misses). The 14 free-energy barriers to a layer's decomposition on metals were 51% off, mostly too high, which misses, and is no better than guessing one value for all (rev-vdW-DF2 was 50% off, and misses). The worst was four times too high, in a perfect layer that left its fragments no free site, and 3 more layers gave no value. The 10 chances that a precursor reacts at a collision were 4.2 decades off, too high in 8, which misses, and is no better than guessing one value for all (rev-vdW-DF2 was 4.0 decades off, too high in 8, and misses). About half of those references are our estimates from the dose that saturates a face, whereas the calculation is for its best site. The 12 chances that H₂ or CH₄ reacts at a collision with a metal were 1.6 decades off, too high in 12, which passes (rev-vdW-DF2 was 1.0 decades off, too high in 10, and passes). The 43 full layers' densities were 27% off, which misses. On metals the outcome was right for 42 of 43 molecules that react on heating, and 18 of 27 that leave whole, which misses. Another 5 of its slowest cases hadn't ended. No rate was checked for a precursor of Mo, Ru or Hf, on a native oxide, or for any precursor on a layer.", "In r²SCAN+rVV10, 39 bound states moved by 0.02 eV on average (1% of the binding), and by 0.2 eV at most. The tops of 34 fastest reactions moved by 0.11 eV (11% of the barrier): four were lower by 0.1 to 0.5 eV, and three were higher, the worst by 0.8 and 1.2 eV. Once a slower reaction's top fell by 0.5 eV, which made it the fastest. Both searches share their potentials and their rules for sites, so they can miss the same path.", "Outside the rates, energies are electronic ones, extrapolated to no smearing, with no zero-point, thermal or entropy terms and no spin–orbit coupling. They hold for this slab and coverage, and the slab's size wasn't varied for this case.", "The face is one ideal slab, without steps, defects or impurities other than any that its description names, and it carries one such molecule in each cell.", "These are calculated steps on ideal slabs, and no forecast of whether or where a film grows, even where the methods agree. A rule that we built on such steps called 22 of 50 published cases of selective deposition rightly (44%), where always saying “no selectivity” gets 25.", "Our H-terminated Ge(100) is taken to keep all its H, but a dimer's loss of H₂ costs only 1.3 eV on average in r²SCAN+rVV10. So a hot face has some bare dimers, whose reactions are left out, and can outweigh those that are given."], "binding": {"value": {"quantity": "adsorption energy, which is negative where it binds. With its sign turned it's the barrier to desorption, if none lies in the way of adsorption", "eV": {"r²SCAN+rVV10": -0.32, "HSE06-D3(BJ)": -0.47, "optB88-vdW": -0.4, "rev-vdW-DF2": -0.27, "ωB97M-V": -0.42}, "agreement": "The slab's 5 methods with dispersion agree on the sign, and span 0.20 eV, or 62% of r²SCAN+rVV10's value."}, "relaxed_poses_above_the_lowest_in_r²SCAN+rVV10_eV": "0.00, 0.00, 0.01, 0.01, 0.03, 0.03. These are the relaxations' own energies, before any search for a lower magnetic state.", "held_by": "no bond or hydrogen bond, going by distances", "shortest_distances_Å": {"its Si to the face's H": 2.93}, "states": {"the surface alone": {"bonded_neighbours_Å": {"H73": "Ge49 1.54", "H78": "Ge54 1.54"}, "loewdin_charges_e": {"H73": -0.02, "H78": -0.02, "mean of all atoms": 0.03}, "gap_eV": {"r²SCAN+rVV10": 1.39, "HSE06-D3(BJ)": 1.79}, "band_edges_from_the_vacuum_eV": {"r²SCAN+rVV10": {"highest_filled": -4.93, "lowest_empty": -3.54}, "HSE06-D3(BJ)": {"highest_filled": -5.11, "lowest_empty": -3.32}}, "dipole_e_Å": -0.01}, "the free molecule": {"bonded_neighbours_Å": {"Si81": "H82 1.47, Cl83 2.03, Cl84 2.03, Cl85 2.03", "Cl83": "Si81 2.03"}, "loewdin_charges_e": {"Si81": 1.09, "Cl83": -0.22, "mean of all atoms": 0.07}, "homo_lumo_gap_eV": {"r²SCAN+rVV10": 7.45, "HSE06-D3(BJ)": 8.21}}, "the bound molecule": {"bonded_neighbours_Å": {"H73": "Ge49 1.53", "H78": "Ge54 1.54", "Si81": "H82 1.47, Cl84 2.03, Cl85 2.04, Cl83 2.04", "Cl83": "Si81 2.04"}, "loewdin_charges_e": {"H73": -0.04, "H78": -0.05, "Si81": 1.06, "Cl83": -0.21, "mean of all atoms": 0.03}, "gap_eV": {"r²SCAN+rVV10": 1.39, "HSE06-D3(BJ)": 1.79}, "dipole_e_Å": 0.06}}, "vibrations": {"method": "r²SCAN+rVV10, harmonic, with imaginary wavenumbers written as negative", "moving_atoms": "HCl3Si", "zero_point_energy_less_the_reactants_eV": 0.01, "wavenumbers_per_cm": [2301, 798, 795, 588, 582, 482, 244, 177, 171, 66, 63, 52, 29, 19, 16]}, "positions_Å": "Ge49 6.23 5.09 15.26; Ge54 2.26 9.06 15.25; H73 5.92 5.40 16.73; H78 2.56 8.75 16.72; Si81 4.16 7.16 18.59; H82 3.25 8.06 19.30; Cl83 3.06 5.88 17.45; Cl84 5.24 6.07 19.92; Cl85 5.44 8.25 17.45"}, "reactions": [{"sort": "a swap of its Cl for the hydrogen of the face's Ge–H", "equation": "Ge–H* + SiHCl₃ → Ge–Cl* + SiH₂Cl₂", "reacting_bonds": {"where_the_path's_search_began": "at a GeH bonded to three Ge", "bonds_to_form": ["Ge50–Cl83", "Si81–H74"], "bonds_to_break": ["Ge50–H74"], "bonds_free_to_break_or_stay": ["Si81–Cl83"]}, "outcome": "One saddle was found on the path.", "values": [{"quantity": "barrier, from the bound molecule to the highest saddle", "eV": {"r²SCAN+rVV10": 1.4, "HSE06-D3(BJ)": 1.37, "optB88-vdW": 1.19, "rev-vdW-DF2": 1.2}, "agreement": "The slab's 4 methods with dispersion span 0.21 eV, or 15% of r²SCAN+rVV10's value."}, {"quantity": "energy of the highest saddle, from the reactants apart", "eV": {"r²SCAN+rVV10": 1.09, "HSE06-D3(BJ)": 0.9, "optB88-vdW": 0.79, "rev-vdW-DF2": 0.93}, "agreement": "The slab's 4 methods with dispersion agree on the sign, and span 0.30 eV, or 28% of r²SCAN+rVV10's value."}, {"quantity": "reaction energy with all the products on the surface, from the reactants apart", "eV": {"r²SCAN+rVV10": -0.09, "HSE06-D3(BJ)": -0.27, "optB88-vdW": -0.29, "rev-vdW-DF2": -0.15}, "agreement": "The slab's 4 methods with dispersion agree on the sign, and span 0.20 eV, about a value near zero."}, {"quantity": "reaction energy with the by-product in the gas, from the reactants apart", "eV": {"r²SCAN+rVV10": 0.17, "HSE06-D3(BJ)": 0.1, "optB88-vdW": 0.04, "rev-vdW-DF2": 0.09}, "agreement": "The slab's 4 methods with dispersion agree on the sign, and span 0.13 eV, or 76% of r²SCAN+rVV10's value."}, {"quantity": "desorption energy of the by-product, which includes the surface's relaxation afterwards, with no barrier searched for", "eV": {"r²SCAN+rVV10": 0.25, "HSE06-D3(BJ)": 0.36, "optB88-vdW": 0.33, "rev-vdW-DF2": 0.23}, "agreement": "The slab's 4 methods with dispersion agree on the sign, and span 0.13 eV, or 52% of r²SCAN+rVV10's value."}], "states": [{"state": "the path's start", "is": "a minimum", "energy_eV": -0.32, "lengths_Å": {"Ge50–Cl83": 4.83, "Si81–H74": 3.1, "Ge50–H74": 1.53, "Si81–Cl83": 2.03}, "bonded_neighbours_Å": {"Ge50": "H74 1.53, Ge42 2.45, Ge47 2.45, Ge53 2.48", "H74": "Ge50 1.53", "Si81": "H82 1.47, Cl83 2.03, Cl84 2.04, Cl85 2.04", "Cl83": "Si81 2.03"}, "loewdin_charges_e": {"Ge50": 0.1, "H74": -0.04, "Si81": 1.06, "Cl83": -0.21, "mean of all atoms": 0.03}, "gap_eV": {"r²SCAN+rVV10": 1.39, "HSE06-D3(BJ)": 1.79}, "dipole_e_Å": 0.07}, {"state": "the saddle", "is": "a saddle", "energy_eV": 1.09, "lengths_Å": {"Ge50–Cl83": 2.7, "Si81–H74": 1.53, "Ge50–H74": 1.89, "Si81–Cl83": 2.46}, "angles_deg": {"H74–Ge50–Cl83": 66, "Si81–Cl83–Ge50": 75, "Ge50–H74–Si81": 135, "Cl83–Si81–H74": 77}, "imaginary_wavenumber_per_cm": 136, "bonded_neighbours_Å": {"Ge50": "H74 1.89, Ge47 2.45, Ge42 2.49, Ge53 2.50, Cl83 2.70", "H74": "Si81 1.53, Ge50 1.89", "Si81": "H82 1.46, H74 1.53, Cl84 2.06, Cl85 2.13, Cl83 2.46", "Cl83": "Si81 2.46, Ge50 2.70"}, "loewdin_charges_e": {"Ge50": 0.29, "H74": -0.12, "Si81": 0.98, "Cl83": -0.39, "mean of all atoms": 0.03}, "gap_eV": {"r²SCAN+rVV10": 1.18, "HSE06-D3(BJ)": 1.57}, "dipole_e_Å": -0.38}, {"state": "the path's end", "is": "a minimum", "energy_eV": -0.09, "lengths_Å": {"Ge50–Cl83": 2.2, "Si81–H74": 1.47, "Ge50–H74": 4.31, "Si81–Cl83": 3.57}, "bonded_neighbours_Å": {"Ge50": "Cl83 2.20, Ge42 2.45, Ge47 2.45, Ge53 2.50", "H74": "Si81 1.47", "Si81": "H82 1.47, H74 1.47, Cl84 2.04, Cl85 2.05", "Cl83": "Ge50 2.20"}, "loewdin_charges_e": {"Ge50": 0.3, "H74": -0.1, "Si81": 0.94, "Cl83": -0.27, "mean of all atoms": 0.03}, "gap_eV": {"r²SCAN+rVV10": 1.4, "HSE06-D3(BJ)": 1.8}, "dipole_e_Å": -0.33}, {"state": "the surface after the step", "is": "a minimum", "lengths_Å": {"Ge50–Cl83": 2.19}, "bonded_neighbours_Å": {"Ge50": "Cl83 2.19, Ge42 2.45, Ge47 2.45, Ge53 2.51", "Cl83": "Ge50 2.19"}, "loewdin_charges_e": {"Ge50": 0.31, "Cl83": -0.27, "mean of all atoms": 0.03}, "gap_eV": {"r²SCAN+rVV10": 1.4, "HSE06-D3(BJ)": 1.79}, "band_edges_from_the_vacuum_eV": {"r²SCAN+rVV10": {"highest_filled": -5.23, "lowest_empty": -3.83}, "HSE06-D3(BJ)": {"highest_filled": -5.42, "lowest_empty": -3.63}}, "dipole_e_Å": -0.23}, {"state": "the leaving gas", "is": "a molecule of SiH₂Cl₂", "lengths_Å": {"Si81–H74": 1.47}, "bonded_neighbours_Å": {"H74": "Si81 1.47", "Si81": "H82 1.47, H74 1.47, Cl85 2.04, Cl84 2.04"}, "loewdin_charges_e": {"H74": -0.08, "Si81": 0.97, "mean of all atoms": 0.07}, "homo_lumo_gap_eV": {"r²SCAN+rVV10": 7.38, "HSE06-D3(BJ)": 8.02}}], "vibrations_at_its_top": {"method": "r²SCAN+rVV10, harmonic, with imaginary wavenumbers written as negative", "moving_atoms": "H2Cl3GeSi", "zero_point_energy_less_the_reactants_eV": 0.0, "wavenumbers_per_cm": [2297, 1811, 1119, 900, 719, 544, 502, 410, 283, 212, 202, 196, 176, 133, 122, 81, 77, 50, 40, 36, -132]}, "positions_Å": {"the saddle": "Ge42 7.15 6.98 14.01; Ge47 10.01 9.88 14.02; Ge50 9.16 7.88 15.17; Ge53 10.87 6.06 15.23; H74 7.91 8.18 16.56; Si81 7.89 9.06 17.81; H82 8.10 8.67 19.21; Cl83 10.28 8.55 17.53; Cl84 8.20 11.04 17.36; Cl85 5.77 8.90 17.76", "the surface after the step": "Ge42 7.13 6.98 13.99; Ge47 9.99 9.84 13.99; Ge50 9.03 7.94 15.20; Ge53 10.80 6.17 15.26; Cl83 8.48 8.49 17.25"}}, {"sort": "exchange of its Cl with the face's Ge–H", "equation": "Ge–H* + SiHCl₃ → Ge–SiHCl₂* + HCl", "reacting_bonds": {"where_the_path's_search_began": "at a GeH bonded to three Ge, with that group's own hydrogen", "bonds_to_form": ["H74–Cl84", "Si81–Ge50"], "bonds_to_break": ["Ge50–H74", "Si81–Cl84"]}, "outcome": "One saddle was found on the path.", "values": [{"quantity": "barrier, from the bound molecule to the highest saddle", "eV": {"r²SCAN+rVV10": 1.73, "HSE06-D3(BJ)": 1.72, "optB88-vdW": 1.56, "rev-vdW-DF2": 1.55, "ωB97M-V": 1.99}, "agreement": "The slab's 5 methods with dispersion span 0.44 eV, or 25% of r²SCAN+rVV10's value."}, {"quantity": "energy of the highest saddle, from the reactants apart", "eV": {"r²SCAN+rVV10": 1.41, "HSE06-D3(BJ)": 1.25, "optB88-vdW": 1.17, "rev-vdW-DF2": 1.28, "ωB97M-V": 1.56}, "agreement": "The slab's 5 methods with dispersion agree on the sign, and span 0.39 eV, or 28% of r²SCAN+rVV10's value."}, {"quantity": "reaction energy with all the products on the surface, from the reactants apart", "eV": {"r²SCAN+rVV10": 0.22, "HSE06-D3(BJ)": -0.05, "optB88-vdW": 0.07, "rev-vdW-DF2": 0.19, "ωB97M-V": 0.14}, "agreement": "The slab's 5 methods with dispersion disagree on the sign, and span 0.27 eV, or 123% of r²SCAN+rVV10's value."}, {"quantity": "reaction energy with the by-product in the gas, from the reactants apart", "eV": {"r²SCAN+rVV10": 0.44, "HSE06-D3(BJ)": 0.19, "optB88-vdW": 0.31, "rev-vdW-DF2": 0.36, "ωB97M-V": 0.39}, "agreement": "The slab's 5 methods with dispersion agree on the sign, and span 0.25 eV, or 57% of r²SCAN+rVV10's value."}, {"quantity": "desorption energy of the by-product, which includes the surface's relaxation afterwards, with no barrier searched for", "eV": {"r²SCAN+rVV10": 0.22, "HSE06-D3(BJ)": 0.24, "optB88-vdW": 0.23, "rev-vdW-DF2": 0.18, "ωB97M-V": 0.24}, "agreement": "The slab's 5 methods with dispersion agree on the sign, and span 0.06 eV, or 27% of r²SCAN+rVV10's value."}], "states": [{"state": "the saddle", "is": "a saddle", "energy_eV": 1.41, "lengths_Å": {"H74–Cl84": 1.89, "Si81–Ge50": 2.78, "Ge50–H74": 1.85, "Si81–Cl84": 2.87}, "angles_deg": {"Ge50–H74–Cl84": 142, "Si81–Cl84–H74": 33, "H74–Ge50–Si81": 34, "Cl84–Si81–Ge50": 77}, "imaginary_wavenumber_per_cm": 556, "bonded_neighbours_Å": {"Ge50": "H74 1.85, Ge47 2.44, Ge42 2.45, Ge53 2.51, Si81 2.78", "H74": "Si81 1.64, Ge50 1.85", "Si81": "H82 1.46, H74 1.64, Cl85 2.03, Cl83 2.07, Ge50 2.78", "Cl84": "none"}, "loewdin_charges_e": {"Ge50": 0.12, "H74": 0.05, "Si81": 0.94, "Cl84": -0.5, "mean of all atoms": 0.03}, "gap_eV": {"r²SCAN+rVV10": 1.4, "HSE06-D3(BJ)": 1.8}, "dipole_e_Å": -0.17}, {"state": "the path's end", "is": "a minimum", "energy_eV": 0.22, "lengths_Å": {"H74–Cl84": 1.3, "Si81–Ge50": 2.38, "Ge50–H74": 3.99, "Si81–Cl84": 3.45}, "bonded_neighbours_Å": {"Ge50": "Si81 2.38, Ge47 2.46, Ge42 2.46, Ge53 2.50", "H74": "Cl84 1.30", "Si81": "H82 1.47, Cl85 2.06, Cl83 2.07, Ge50 2.38", "Cl84": "H74 1.30"}, "loewdin_charges_e": {"Ge50": -0.05, "H74": 0.25, "Si81": 0.81, "Cl84": -0.17, "mean of all atoms": 0.03}, "gap_eV": {"r²SCAN+rVV10": 1.38, "HSE06-D3(BJ)": 1.78}, "dipole_e_Å": -0.16}, {"state": "the surface after the step", "is": "a minimum", "lengths_Å": {"Si81–Ge50": 2.37}, "bonded_neighbours_Å": {"Ge50": "Si81 2.37, Ge42 2.45, Ge47 2.45, Ge53 2.50", "Si81": "H82 1.48, Cl83 2.06, Cl85 2.06, Ge50 2.37"}, "loewdin_charges_e": {"Ge50": -0.06, "Si81": 0.82, "mean of all atoms": 0.03}, "gap_eV": {"r²SCAN+rVV10": 1.38, "HSE06-D3(BJ)": 1.78}, "band_edges_from_the_vacuum_eV": {"r²SCAN+rVV10": {"highest_filled": -5.1, "lowest_empty": -3.72}, "HSE06-D3(BJ)": {"highest_filled": -5.29, "lowest_empty": -3.51}}, "dipole_e_Å": -0.13}]}], "other_sorts_that_were_searched": [{"sort": "scission of its Si–Cl bond", "equation": "SiHCl₃ → SiHCl₂* + Cl*", "outcome": "The potential ranked it behind those above, so DFT didn't follow it."}, {"sort": "exchange of its H with the face's Ge–H", "equation": "Ge–H* + SiHCl₃ → Ge–SiCl₃* + H₂", "outcome": "The potential ranked it behind those above, so DFT didn't follow it."}], "rates": {"about": "Rates are by transition-state theory, from each named method's energies on r²SCAN+rVV10's structures, with a value for each temperature. The spread is the range of the methods' logarithms. rev-vdW-DF2 and optB88-vdW are close kin, so their agreement shows little. Gases are ideal, with their translation, rigid rotation, symmetry number and spin. Calculated vibrations are r²SCAN+rVV10's harmonic ones, of the whole molecule and of the surface's light atoms that it engages. A small imaginary one counts as real, and any under 50 cm⁻¹ is raised to that. Estimated vibrations come from a rule of ours, which turns a gas's rigid motions into soft vibrations and is fitted to calculated ones, so their prefactors are only typical ones. On 919 calculated states, most of them outside that fit, it misses the free energy's thermal part by 12% on average (about 13-fold in a rate at 280 °C), and by far more with bulky ligands, so it's shifted to match a like calculated state where there is one. Every site is taken to cover 0.2 nm², to match the calculated one, to ignore its neighbours and to trap each molecule that strikes it while it's empty. Desorption follows from that by detailed balance. “At once” marks a constant over kT/h, about 10¹³ s⁻¹, where this theory fails and no spread is given. A reaction's rate is how fast an unreacted site is converted for good, if that were its only reaction. A product can fall back until its by-product leaves, or until a further step uses it up, which is assumed to take a second. Only the time that a site spends unreacted is counted, so a rate can exceed that step's. The rate includes the wait for a molecule, so it can't exceed the collisions, and methods that all reach that limit may still differ on the barrier. Tunnelling, other conformers and a weakly bound molecule's free gliding are left out, so the spread isn't the whole error. These are single steps on an ideal face, and not rates of growth.", "celsius": [150, 250, 350, 450], "gas_pressure_Pa": 10, "log10_collisions_with_a_site_per_second": [4.3, 4.3, 4.3, 4.2], "the_whole_molecule": {"vibrations": "calculated", "entropy_of_adsorption_J_per_mol_K_at_250_C_and_1_bar": -153, "desorption": {"log10_rate_constant_per_second": {"r²SCAN+rVV10": ["at once", "at once", "at once", "at once"], "rev-vdW-DF2": ["at once", "at once", "at once", "at once"], "optB88-vdW": [12.6, "at once", "at once", "at once"], "HSE06-D3(BJ)": [11.8, 12.6, "at once", "at once"], "ωB97M-V": [12.3, "at once", "at once", "at once"]}}, "log10_share_of_sites_taken_if_it_did_not_react": {"r²SCAN+rVV10": [-9.2, -9.8, -10.1, -10.3], "rev-vdW-DF2": [-9.8, -10.3, -10.5, -10.7], "optB88-vdW": [-8.3, -9.0, -9.5, -9.8], "HSE06-D3(BJ)": [-7.4, -8.3, -8.9, -9.3], "ωB97M-V": [-8.0, -8.7, -9.3, -9.6], "spread": [2.4, 2.0, 1.6, 1.4]}}, "reactions": [{"equation": "Ge–H* + SiHCl₃ → Ge–Cl* + SiH₂Cl₂", "vibrations": "calculated", "over_its_transition_state_from_the_bound_molecule": {"log10_prefactor_per_second_at_250_C": 12.5, "arrhenius_activation_energy_eV_at_250_C": {"r²SCAN+rVV10": 1.4, "rev-vdW-DF2": 1.2, "optB88-vdW": 1.18, "HSE06-D3(BJ)": 1.37}, "log10_rate_constant_per_second": {"r²SCAN+rVV10": [-4.2, -1.0, 1.2, 2.7], "rev-vdW-DF2": [-1.8, 0.9, 2.8, 4.1], "optB88-vdW": [-1.6, 1.1, 2.9, 4.2], "HSE06-D3(BJ)": [-3.8, -0.7, 1.4, 3.0], "spread": [2.6, 2.1, 1.7, 1.5]}}, "log10_reverse_rate_constant_per_second": {"r²SCAN+rVV10": [-1.9, 0.7, 2.5, 3.8], "rev-vdW-DF2": [-0.8, 1.6, 3.2, 4.4], "optB88-vdW": [-0.8, 1.6, 3.2, 4.4], "HSE06-D3(BJ)": [-1.8, 0.8, 2.5, 3.8], "spread": [1.1, 0.9, 0.7, 0.6]}, "desorption_of_its_by_product": {"log10_rate_constant_per_second": {"r²SCAN+rVV10": ["at once", "at once", "at once", "at once"], "rev-vdW-DF2": ["at once", "at once", "at once", "at once"], "optB88-vdW": ["at once", "at once", "at once", "at once"], "HSE06-D3(BJ)": [12.8, "at once", "at once", "at once"]}}, "log10_chance_that_a_colliding_molecule_reacts_before_it_leaves": {"r²SCAN+rVV10": [-17.8, -15.1, -13.2, -11.8], "rev-vdW-DF2": [-16.0, -13.6, -12.0, -10.8], "optB88-vdW": [-14.2, -12.2, -10.8, -9.8], "HSE06-D3(BJ)": [-15.6, -13.3, -11.7, -10.5], "spread": [3.6, 2.9, 2.4, 2.0]}, "log10_rate_per_site_per_second_if_it_were_the_only_reaction": {"r²SCAN+rVV10": [-13.4, -10.8, -8.9, -7.6], "rev-vdW-DF2": [-11.6, -9.3, -7.7, -6.6], "optB88-vdW": [-9.9, -7.9, -6.6, -5.6], "HSE06-D3(BJ)": [-11.2, -9.0, -7.5, -6.3], "spread": [3.5, 2.9, 2.3, 2.0]}}, {"equation": "Ge–H* + SiHCl₃ → Ge–SiHCl₂* + HCl", "vibrations": "calculated and estimated", "over_its_transition_state_from_the_bound_molecule": {"log10_prefactor_per_second_at_250_C": 12.5, "log10_rate_constant_per_second": {"r²SCAN+rVV10": [-7.4, -3.6, -1.0, 0.8], "rev-vdW-DF2": [-5.3, -1.9, 0.4, 2.1], "optB88-vdW": [-5.5, -2.0, 0.3, 2.0], "HSE06-D3(BJ)": [-7.3, -3.5, -1.0, 0.9], "ωB97M-V": [-10.5, -6.1, -3.1, -1.0], "spread": [5.2, 4.2, 3.5, 3.1]}}, "log10_rate_per_site_per_second_if_it_were_the_only_reaction": {"r²SCAN+rVV10": [-16.7, -13.4, -11.1, -9.5], "rev-vdW-DF2": [-15.1, -12.2, -10.1, -8.6], "optB88-vdW": [-13.7, -11.0, -9.2, -7.8], "HSE06-D3(BJ)": [-14.8, -11.9, -9.9, -8.4], "ωB97M-V": [-18.5, -14.9, -12.4, -10.6], "spread": [4.8, 3.9, 3.2, 2.8]}}]}, "run_times": ["placing of the adsorbate's starts, by geometry alone: 3 s on 4 vCPUs (AMD EPYC).", "relaxations with a learned potential, and not DFT, 2 runs (85 atoms): 2 to 18 s each on one shared H100.", "anneals by molecular dynamics, and relaxations with a learned potential, and not DFT, 3 runs (80 to 85 atoms): 18 to 45 s each on one shared H100.", "search for poses with the learned potential PET-MAD-S 1.6.0 and D3 (85 atoms): 1,156 s on 16 vCPUs (AMD EPYC).", "r²SCAN+rVV10 relaxation, with the learned potential PET-MAD choosing the steps, 12 runs (80 to 85 atoms): 59 to 291 s each on 16 vCPUs (AMD EPYC, Intel Xeon).", "r²SCAN+rVV10 single point, with a search for lower electronic states, 13 runs (80 to 85 atoms): 110 to 433 s each on 16 vCPUs (AMD EPYC, Intel Xeon).", "r²SCAN+rVV10 relaxation of a molecule in the DFT code, with the learned potential PET-MAD choosing the steps, 3 runs (2 to 5 atoms): 16 to 50 s each on 8 vCPUs (AMD EPYC, Intel Xeon).", "r²SCAN+rVV10 single point of a molecule in the DFT code, with a search for lower electronic states, 3 runs (2 to 5 atoms): 19 to 28 s each on 8 vCPUs (AMD EPYC).", "search for the step's paths with the learned potential PET-MAD and D3(BJ), 4 runs (85 atoms): 910 to 5,650 s each on 16 vCPUs (AMD EPYC, Intel Xeon).", "first guesses at the step's saddles with the learned potential PET-MAD and D3(BJ), 4 runs (85 atoms): 175 to 545 s each on 16 vCPUs (AMD EPYC, Intel Xeon).", "searches for saddles and their ends with a learned potential, and not DFT, 11 runs (85 atoms): 6 to 565 s each on one shared H100.", "turning groups about their bonds, with no energies, 3 runs: 2 to 3 s each on 4 vCPUs (AMD EPYC).", "checks of the proposed structures with the learned potential PET-MAD and D3(BJ), 3 runs (85 atoms): 69 to 110 s each on 8 vCPUs (AMD EPYC).", "r²SCAN+rVV10 search for saddles and their ends in the DFT code, with the learned potential PET-MAD choosing the steps, 2 runs (85 atoms): 1,176 to 1,192 s each on 32 vCPUs (AMD EPYC, Intel Xeon).", "rev-vdW-DF2 single point of a molecule in the DFT code, with a search for lower electronic states, 3 runs (2 to 5 atoms): 13 to 18 s each on 8 vCPUs (AMD EPYC).", "optB88-vdW single point of a molecule in the DFT code, with a search for lower electronic states, 3 runs (2 to 5 atoms): 13 to 17 s each on 8 vCPUs (AMD EPYC).", "HSE06-D3(BJ) single point of a molecule in the DFT code, with a search for lower electronic states, 3 runs (2 to 5 atoms): 14 to 22 s each on 8 vCPUs (AMD EPYC).", "rev-vdW-DF2 single point, with a search for lower electronic states, 2 runs (80 to 85 atoms): 87 to 143 s each on 16 vCPUs (AMD EPYC, Intel Xeon).", "optB88-vdW single point, with a search for lower electronic states, 2 runs (80 to 85 atoms): 117 to 189 s each on 16 vCPUs (AMD EPYC).", "HSE06-D3(BJ) single point, with a search for lower electronic states, 2 runs (80 to 85 atoms): 822 to 1,141 s each on 16 vCPUs (Intel Xeon).", "rev-vdW-DF2 single points on 4 structures in the DFT code, with a search for lower electronic states, 2 runs (85 atoms): 445 to 1,137 s each on 16 vCPUs (AMD EPYC, Intel Xeon).", "optB88-vdW single points on 4 structures in the DFT code, with a search for lower electronic states, 2 runs (85 atoms): 431 to 442 s each on 16 vCPUs (AMD EPYC).", "HSE06-D3(BJ) single points on 4 structures in the DFT code, with a search for lower electronic states, 2 runs (85 atoms): 4,403 to 4,588 s each on 16 vCPUs (Intel Xeon).", "ωB97M-V single point of a molecule in the DFT code, with a search for lower electronic states, 2 runs (2 to 5 atoms): 30 to 201 s each on 8 vCPUs (AMD EPYC, Intel Xeon).", "ωB97M-V single point, with a search for lower electronic states, 2 runs (80 to 85 atoms): 2,312 to 4,098 s each on 16 vCPUs (AMD EPYC, Intel Xeon).", "ωB97M-V single points on 4 structures in the DFT code, with a search for lower electronic states (85 atoms): 25,188 s on 16 vCPUs (Intel Xeon).", "r²SCAN+rVV10 force constants by finite differences in the DFT code, 6 runs (80 to 85 atoms): 249 to 1,339 s each on 16 vCPUs (AMD EPYC, Intel Xeon).", "r²SCAN+rVV10 force constants by finite differences in the DFT code, 2 runs (5 atoms): 96 to 114 s each on 8 vCPUs (AMD EPYC)."]}